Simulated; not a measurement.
{"material": "amorphous Fe₅₇Co₂₁Ta₁₂Cr₁₀", "nominal_atomic_percent": {"Co": 21.0, "Cr": 10.0, "Fe": 57.0, "Ta": 12.0}, "how_its_cells_were_made": "The learned potential PET-OMat-S 1.0 cooled 4 melts of about 100 atoms (starting temperature 1800 to 1900 K) at 14 to 15 K/ps, with its pressure corrected to DFT's, to 45% of their starting temperature, and then to 300 K in a few ps. VASP, in r²SCAN at one k-point, with collinear spin from a ferromagnetic start, then relaxed each glass's atoms and volume at 0 K. So fast a quench leaves more disorder than a real glass has, and the composition may really crystallise or unmix.", "cell": "Number 2 of 4. One cell's values scatter about the glass's.", "atoms_in_the_cell": {"Co": 22, "Cr": 10, "Fe": 58, "Ta": 12}, "structure": {"method": "A learned potential's quench, relaxed in r²SCAN by VASP.", "cubic_cell_side_angstrom": 10.862, "positions_angstrom": {"Co": [[6.02, 0.36, 0.9], [8.29, 4.96, 5.38], [10.74, 8.64, 6.21], [0.43, 3.56, 8.48], [2.88, 10.2, 2.37], [10.84, 3.28, 5.89], [1.0, 8.31, 8.48], [0.86, 10.56, 8.16], [1.89, 6.81, 6.13], [9.73, 7.43, 8.42], [7.14, 1.49, 3.0], [4.59, 9.64, 7.02], [2.71, 7.93, 10.18], [0.44, 2.45, 3.84], [0.42, 6.69, 2.41], [5.76, 2.99, 1.85], [5.84, 7.48, 7.15], [9.96, 1.14, 8.73], [3.1, 2.98, 0.45], [7.62, 2.74, 9.01], [1.54, 5.97, 8.83], [4.97, 4.73, 0.33]], "Cr": [[8.56, 6.85, 10.49], [1.44, 4.85, 4.52], [2.01, 4.26, 6.74], [3.81, 5.57, 7.29], [4.85, 8.09, 2.96], [3.45, 3.74, 2.68], [5.06, 8.37, 9.38], [1.75, 8.36, 4.03], [0.8, 4.14, 10.83], [6.9, 9.97, 7.33]], "Fe": [[8.16, 1.12, 7.09], [9.23, 3.33, 7.45], [5.57, 4.28, 8.6], [10.7, 6.81, 4.71], [7.45, 4.38, 0.02], [1.57, 10.01, 10.77], [3.55, 1.63, 8.81], [7.56, 8.35, 8.83], [3.3, 0.59, 6.59], [6.4, 6.5, 4.36], [2.93, 6.33, 3.17], [8.76, 6.51, 3.47], [5.78, 3.42, 4.33], [10.0, 8.93, 3.82], [4.32, 9.47, 0.67], [6.33, 6.42, 9.96], [7.81, 0.3, 9.68], [9.34, 9.83, 7.66], [9.58, 5.34, 1.29], [1.43, 10.78, 4.17], [2.15, 9.34, 6.36], [5.92, 5.26, 6.27], [6.93, 8.85, 0.48], [7.45, 8.45, 3.2], [10.23, 0.73, 0.45], [3.08, 10.11, 8.91], [5.82, 1.37, 7.89], [4.33, 1.28, 2.71], [8.41, 10.4, 1.76], [6.89, 3.17, 6.66], [1.56, 1.9, 7.45], [0.45, 7.11, 10.82], [10.02, 4.57, 3.78], [4.01, 6.07, 9.53], [7.56, 4.33, 2.79], [4.32, 3.06, 6.75], [9.26, 7.97, 1.57], [1.11, 4.31, 2.23], [0.34, 9.55, 1.87], [10.07, 0.51, 3.2], [4.08, 7.42, 5.35], [5.16, 5.39, 2.68], [3.27, 7.78, 7.84], [2.61, 5.6, 0.69], [2.34, 8.04, 1.57], [9.61, 2.92, 10.16], [3.81, 10.07, 4.58], [7.72, 1.97, 0.7], [5.43, 10.6, 9.53], [7.03, 6.52, 1.64], [3.52, 0.72, 0.21], [4.65, 7.09, 0.81], [3.86, 4.87, 4.92], [1.3, 1.64, 9.99], [2.85, 3.87, 9.16], [9.89, 5.22, 9.48], [5.9, 10.28, 3.0], [5.98, 8.99, 5.19]], "Ta": [[8.16, 10.4, 4.8], [8.28, 7.67, 5.98], [5.72, 0.98, 5.32], [1.54, 1.45, 1.87], [8.55, 2.44, 4.78], [7.77, 5.53, 8.02], [2.73, 2.24, 4.82], [9.81, 9.38, 10.23], [10.55, 5.66, 6.91], [9.65, 2.74, 1.96], [5.48, 2.36, 10.29], [10.66, 0.66, 5.95]]}}, "density": {"method": "The volume that VASP's r²SCAN gave after the learned potential's quench.", "known_error": "Against 31 measured amorphous metals it was 3% high on average, and its root-mean-square error in a change was 9%.", "g_per_cm3": 9.37}}